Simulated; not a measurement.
{"formula": "Au5Zn4Bi", "space_group": "P4/mmm", "property": "plasma frequency and Fermi velocity", "method": {"name": "r²SCAN", "program": "The DFT code and BoltzTraP2 26.3.1", "known_error": "In our tests on 28 metals, its plasma frequencies missed the measured ones by 13% in the median and were mostly too high, most of all in the magnets Fe and FeSn, at 1.7 and 2.6 times the measured."}, "notes": ["BoltzTraP2 interpolated the bands from 1984 irreducible k-points. The sums over the Fermi surface are at 300 K, without spin–orbit coupling. The plasma frequency is Drude's, unscreened. All electrons are taken to have one mean free path λ, which isn't calculated. Correlations that make electrons heavier are left out."], "structure": {"cell": {"a": 3.213, "c": 16.815}, "sites": [["Au", "1a", 0, 0, 0], ["Au", "2g", 0, 0, 0.1809], ["Au", "2g", 0, 0, 0.3584], ["Zn", "2h", 0.5, 0.5, 0.0911], ["Zn", "2h", 0.5, 0.5, 0.2731], ["Bi", "1d", 0.5, 0.5, 0.5]], "relaxed_in": "r²SCAN", "starting_structure": "a calculated one from the Alexandria database"}, "values": {"plasma_frequency_eV": 6.65, "rms_fermi_velocity_1e5_m_per_s": 10.7, "resistivity_times_mean_free_path_1e-16_ohm_m2": 12.5, "lowest_plasma_frequency_eV": 5.67, "highest_plasma_frequency_eV": 7.09, "resistivity_times_mean_free_path_along_best_axis_1e-16_ohm_m2": 11.2, "resistivity_times_mean_free_path_along_worst_axis_1e-16_ohm_m2": 16.4}, "ground_state": {"method": "r²SCAN", "program": "dft", "energy_above_hull_meV_per_atom": 59, "magnetic_order": "none"}, "notes_on_the_results": {"notes": ["The plasma frequency is 7.09 eV in the ab plane and 5.67 along c, with a root mean square of 6.65. On their own k-mesh, these sums have 0.26 states per eV and atom at the Fermi level.", "The resistivity times λ is 11.2 × 10⁻¹⁶ Ω m² in the ab plane and 16.4 along c, with a harmonic mean of 12.5."]}, "run_times": {"this_property": ["r²SCAN single point with band energies (10 atoms, 288 k-points, bands at 57 k-points): 21 s on 4 vCPUs (AMD EPYC).", "r²SCAN single point with band energies, 10 runs (10 atoms, 288 k-points): from 11 s (bands at 132 k-points) to 26 s (bands at 814 k-points) on 16 vCPUs (AMD EPYC), summing to 3.0 min.", "BoltzTraP2, band interpolation and Boltzmann transport, 5 runs (10 atoms, 7 bands): from 16 s (308 irreducible k-points) to 51 s (1,984 irreducible k-points) on 4 vCPUs (AMD EPYC), summing to 2.2 min.", "Together these used 59 vCPU-minutes."]}}